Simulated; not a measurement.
{"series": "Loss of X from BiX3 as a radical, in the gas", "what_changes": "the ligand X", "about": "These values are gathered from the members' own records, and the series may have further members that aren't given here. A pair of members is compared in the methods that have both. The methods disagree on it if two put it in opposite orders, each by more than any stated margin, and it's otherwise too close to tell if one is within that margin. Signs are counted likewise. A percentage is null where the mean size is within the margin. Agreement between methods doesn't show that they're right.", "quantities": [{"quantity": "the reaction's enthalpy at 298 K, in kJ/mol", "methods_and_checks": ["Single points, in Gaussian bases, on PBE0-D3(BJ) structures, with shared vibrational and spin–orbit terms. CCSD(T) is in a triple-zeta basis, with MP2's correction to quadruple zeta. A member may never have been made. The check that follows covers only the members that are marked as within it. On 36 measured main-group bond enthalpies (nearly all to H, halogens or alkyls, and none of them to Ga or In), ωB97M-V is off by a mean of 10 kJ/mol (3.1%), and passes the marks that were set beforehand."], "members": [{"member": "BiH3 (X = H)", "ωB97M-V": 243.2, "PBE0-D3(BJ)": 238.8, "r²SCAN-D4": 240.0, "ωB97M(2)": 245.0, "CCSD(T)": 246.1}, {"member": "BiMe3 (X = Me)", "ωB97M-V": 213.4, "PBE0-D3(BJ)": 211.0, "r²SCAN-D4": 195.4, "ωB97M(2)": 219.3, "CCSD(T)": 214.6}, {"member": "BiEt3 (X = Et)", "ωB97M-V": 198.0, "PBE0-D3(BJ)": 193.5, "r²SCAN-D4": 177.6, "ωB97M(2)": 205.8, "CCSD(T)": 203.3}, {"member": "Bi(nPr)3 (X = nPr, propyl)", "ωB97M-V": 201.0, "PBE0-D3(BJ)": 196.5, "r²SCAN-D4": 181.1, "ωB97M(2)": 210.1, "CCSD(T)": 207.6}, {"member": "Bi(iPr)3 (X = iPr, isopropyl)", "ωB97M-V": 183.9, "PBE0-D3(BJ)": 177.3, "r²SCAN-D4": 160.8, "ωB97M(2)": 193.5, "CCSD(T)": 193.1}, {"member": "Bi(iBu)3 (X = iBu, isobutyl)", "ωB97M-V": 203.8, "PBE0-D3(BJ)": 199.1, "r²SCAN-D4": 183.0, "ωB97M(2)": 212.3, "CCSD(T)": 209.8}, {"member": "Bi(tBu)3 (X = tBu, tert-butyl)", "ωB97M-V": 166.7, "PBE0-D3(BJ)": 156.3, "r²SCAN-D4": 139.7, "ωB97M(2)": 177.3, "CCSD(T)": 177.9}, {"member": "Bi(CF3)3 (X = CF3, trifluoromethyl)", "ωB97M-V": 198.8, "PBE0-D3(BJ)": 185.8, "r²SCAN-D4": 183.3, "ωB97M(2)": 199.4, "CCSD(T)": 196.9}, {"member": "Bi(vinyl)3 (X = vinyl, vinyl)", "ωB97M-V": 234.1, "PBE0-D3(BJ)": 227.5, "r²SCAN-D4": 208.3, "ωB97M(2)": 241.6, "CCSD(T)": 238.0}, {"member": "BiPh3 (X = Ph)", "ωB97M-V": 256.4, "PBE0-D3(BJ)": 249.9, "r²SCAN-D4": 230.3, "ωB97M(2)": 267.0, "CCSD(T)": 261.4}, {"member": "Bi(SiH3)3 (X = SiH3, silyl)", "ωB97M-V": 223.4, "PBE0-D3(BJ)": 221.6, "r²SCAN-D4": 205.9, "ωB97M(2)": 226.9, "CCSD(T)": 221.9}, {"member": "Bi(SiMe3)3 (X = SiMe3, trimethylsilyl)", "ωB97M-V": 241.2, "PBE0-D3(BJ)": 234.3, "r²SCAN-D4": 216.8, "ωB97M(2)": 243.9, "CCSD(T)": 240.2}, {"member": "BiF3 (X = F)", "ωB97M-V": 426.8, "PBE0-D3(BJ)": 420.2, "r²SCAN-D4": 435.2, "ωB97M(2)": 430.4, "CCSD(T)": 426.8}, {"member": "BiCl3 (X = Cl)", "ωB97M-V": 295.3, "PBE0-D3(BJ)": 300.4, "r²SCAN-D4": 304.6, "ωB97M(2)": 296.7, "CCSD(T)": 291.1}, {"member": "BiBr3 (X = Br)", "ωB97M-V": 230.9, "PBE0-D3(BJ)": 248.0, "r²SCAN-D4": 251.3, "ωB97M(2)": 244.1, "CCSD(T)": 241.2}, {"member": "BiI3 (X = I)", "ωB97M-V": 165.5, "PBE0-D3(BJ)": 187.4, "r²SCAN-D4": 183.4, "ωB97M(2)": 182.7, "CCSD(T)": 180.0}, {"member": "Bi(NCO)3 (X = NCO, isocyanato)", "ωB97M-V": 288.9, "PBE0-D3(BJ)": 292.1, "r²SCAN-D4": 287.4, "ωB97M(2)": 300.5, "CCSD(T)": 295.0}, {"member": "Bi(NH2)3 (X = NH2, amido)", "ωB97M-V": 243.2, "PBE0-D3(BJ)": 238.9, "r²SCAN-D4": 231.9, "ωB97M(2)": 250.4, "CCSD(T)": 245.2}, {"member": "Bi(NHMe)3 (X = NHMe, methylamido)", "ωB97M-V": 211.8, "PBE0-D3(BJ)": 205.9, "r²SCAN-D4": 197.5, "ωB97M(2)": 221.5, "CCSD(T)": 219.7}, {"member": "Bi(NHtBu)3 (X = NHtBu, tert-butylamido)", "ωB97M-V": 220.0, "PBE0-D3(BJ)": 212.9, "r²SCAN-D4": 202.6, "ωB97M(2)": 229.9}, {"member": "Bi(NMe2)3 (X = NMe2, dimethylamido)", "ωB97M-V": 186.3, "PBE0-D3(BJ)": 179.0, "r²SCAN-D4": 167.9, "ωB97M(2)": 197.2, "CCSD(T)": 196.6}, {"member": "Bi(NEtMe)3 (X = NEtMe, ethylmethylamido)", "ωB97M-V": 186.6, "PBE0-D3(BJ)": 179.1, "r²SCAN-D4": 167.6, "ωB97M(2)": 197.6, "CCSD(T)": 198.1}, {"member": "Bi(NEt2)3 (X = NEt2, diethylamido)", "ωB97M-V": 182.3, "PBE0-D3(BJ)": 174.7, "r²SCAN-D4": 163.3, "ωB97M(2)": 194.2}, {"member": "Bi(NiPr2)3 (X = NiPr2, diisopropylamido)", "ωB97M-V": 159.5, "PBE0-D3(BJ)": 150.1, "r²SCAN-D4": 131.7, "ωB97M(2)": 164.3}, {"member": "Bi(hmds)3 (X = hmds, bis(trimethylsilyl)amido)", "ωB97M-V": 233.7, "PBE0-D3(BJ)": 228.9, "r²SCAN-D4": 209.5, "ωB97M(2)": 239.0}, {"member": "Bi(OH)3 (X = OH, hydroxo)", "ωB97M-V": 328.4, "PBE0-D3(BJ)": 322.4, "r²SCAN-D4": 327.0, "ωB97M(2)": 336.3, "CCSD(T)": 331.5}, {"member": "Bi(OMe)3 (X = OMe, methoxo)", "ωB97M-V": 266.0, "PBE0-D3(BJ)": 255.8, "r²SCAN-D4": 255.3, "ωB97M(2)": 277.1, "CCSD(T)": 278.4}, {"member": "Bi(OEt)3 (X = OEt, ethoxo)", "ωB97M-V": 266.0, "PBE0-D3(BJ)": 254.6, "r²SCAN-D4": 254.5, "ωB97M(2)": 278.6, "CCSD(T)": 280.7}, {"member": "Bi(OiPr)3 (X = OiPr, isopropoxo)", "ωB97M-V": 278.0, "PBE0-D3(BJ)": 265.6, "r²SCAN-D4": 264.2, "ωB97M(2)": 287.8, "CCSD(T)": 289.2}, {"member": "Bi(OtBu)3 (X = OtBu, tert-butoxo)", "ωB97M-V": 273.0, "PBE0-D3(BJ)": 260.9, "r²SCAN-D4": 260.0, "ωB97M(2)": 283.8}, {"member": "Bi(OSiMe3)3 (X = OSiMe3, trimethylsiloxo)", "ωB97M-V": 349.8, "PBE0-D3(BJ)": 341.6, "r²SCAN-D4": 338.1, "ωB97M(2)": 360.9, "CCSD(T)": 362.7}, {"member": "Bi(SH)3 (X = SH, sulfanyl)", "ωB97M-V": 220.5, "PBE0-D3(BJ)": 226.6, "r²SCAN-D4": 222.1, "ωB97M(2)": 225.8, "CCSD(T)": 221.0}, {"member": "Bi(SMe)3 (X = SMe, methanethiolato)", "ωB97M-V": 206.3, "PBE0-D3(BJ)": 210.7, "r²SCAN-D4": 204.2, "ωB97M(2)": 213.4, "CCSD(T)": 210.6}], "agreement": {"margin": 4.0, "all methods": {"on_each_member's_sign": {"agree": 33, "disagree": 0}, "on_each_pair's_order": {"agree": 467, "disagree": 19, "too_close_to_tell": 42}}, "PBE0-D3(BJ) against ωB97M-V": {"on_each_member's_sign": {"agree": 33, "disagree": 0}, "on_each_pair's_order": {"agree": 491, "disagree": 8, "too_close_to_tell": 29}, "mean_difference": -4.1, "mean_absolute_difference_as_percent_of_the_mean_size": 3.2, "mean_absolute_difference_in_changes_between_members_as_percent_of_their_mean_size": 12.5}, "r²SCAN-D4 against ωB97M-V": {"on_each_member's_sign": {"agree": 33, "disagree": 0}, "on_each_pair's_order": {"agree": 480, "disagree": 15, "too_close_to_tell": 33}, "mean_difference": -12.2, "mean_absolute_difference_as_percent_of_the_mean_size": 6.6, "mean_absolute_difference_in_changes_between_members_as_percent_of_their_mean_size": 22.8}, "ωB97M(2) against ωB97M-V": {"on_each_member's_sign": {"agree": 33, "disagree": 0}, "on_each_pair's_order": {"agree": 496, "disagree": 0, "too_close_to_tell": 32}, "mean_difference": 8.23, "mean_absolute_difference_as_percent_of_the_mean_size": 3.5, "mean_absolute_difference_in_changes_between_members_as_percent_of_their_mean_size": 7.1}, "CCSD(T) against ωB97M-V": {"on_each_member's_sign": {"agree": 28, "disagree": 0}, "on_each_pair's_order": {"agree": 350, "disagree": 0, "too_close_to_tell": 28}, "mean_difference": 5.87, "mean_absolute_difference_as_percent_of_the_mean_size": 2.7, "mean_absolute_difference_in_changes_between_members_as_percent_of_their_mean_size": 10.0}}}, {"quantity": "the length of the bond that breaks, in Å", "methods_and_checks": ["Relaxed in PBE0-D3(BJ), in the DFT code. On 33 measured gas-phase bond lengths, PBE0-D3(BJ) is off by a mean of 0.009 Å (0.5%), and passes the marks that were set beforehand."], "members": [{"member": "BiH3 (X = H)", "PBE0-D3(BJ)": 1.785}, {"member": "BiMe3 (X = Me)", "PBE0-D3(BJ)": 2.251}, {"member": "BiEt3 (X = Et)", "PBE0-D3(BJ)": 2.27}, {"member": "Bi(nPr)3 (X = nPr, propyl)", "PBE0-D3(BJ)": 2.268}, {"member": "Bi(iPr)3 (X = iPr, isopropyl)", "PBE0-D3(BJ)": 2.286}, {"member": "Bi(iBu)3 (X = iBu, isobutyl)", "PBE0-D3(BJ)": 2.274}, {"member": "Bi(tBu)3 (X = tBu, tert-butyl)", "PBE0-D3(BJ)": 2.32}, {"member": "Bi(CF3)3 (X = CF3, trifluoromethyl)", "PBE0-D3(BJ)": 2.316}, {"member": "Bi(vinyl)3 (X = vinyl, vinyl)", "PBE0-D3(BJ)": 2.235}, {"member": "BiPh3 (X = Ph)", "PBE0-D3(BJ)": 2.24}, {"member": "Bi(SiH3)3 (X = SiH3, silyl)", "PBE0-D3(BJ)": 2.65}, {"member": "Bi(SiMe3)3 (X = SiMe3, trimethylsilyl)", "PBE0-D3(BJ)": 2.651}, {"member": "BiF3 (X = F)", "PBE0-D3(BJ)": 1.986}, {"member": "BiCl3 (X = Cl)", "PBE0-D3(BJ)": 2.423}, {"member": "BiBr3 (X = Br)", "PBE0-D3(BJ)": 2.577}, {"member": "BiI3 (X = I)", "PBE0-D3(BJ)": 2.794}, {"member": "Bi(NCO)3 (X = NCO, isocyanato)", "PBE0-D3(BJ)": 2.124}, {"member": "Bi(NH2)3 (X = NH2, amido)", "PBE0-D3(BJ)": 2.132}, {"member": "Bi(NHMe)3 (X = NHMe, methylamido)", "PBE0-D3(BJ)": 2.134}, {"member": "Bi(NHtBu)3 (X = NHtBu, tert-butylamido)", "PBE0-D3(BJ)": 2.138}, {"member": "Bi(NMe2)3 (X = NMe2, dimethylamido)", "PBE0-D3(BJ)": 2.137}, {"member": "Bi(NEtMe)3 (X = NEtMe, ethylmethylamido)", "PBE0-D3(BJ)": 2.137}, {"member": "Bi(NEt2)3 (X = NEt2, diethylamido)", "PBE0-D3(BJ)": 2.153}, {"member": "Bi(NiPr2)3 (X = NiPr2, diisopropylamido)", "PBE0-D3(BJ)": 2.154}, {"member": "Bi(hmds)3 (X = hmds, bis(trimethylsilyl)amido)", "PBE0-D3(BJ)": 2.183}, {"member": "Bi(OH)3 (X = OH, hydroxo)", "PBE0-D3(BJ)": 2.054}, {"member": "Bi(OMe)3 (X = OMe, methoxo)", "PBE0-D3(BJ)": 2.053}, {"member": "Bi(OEt)3 (X = OEt, ethoxo)", "PBE0-D3(BJ)": 2.058}, {"member": "Bi(OiPr)3 (X = OiPr, isopropoxo)", "PBE0-D3(BJ)": 2.053}, {"member": "Bi(OtBu)3 (X = OtBu, tert-butoxo)", "PBE0-D3(BJ)": 2.075}, {"member": "Bi(OSiMe3)3 (X = OSiMe3, trimethylsiloxo)", "PBE0-D3(BJ)": 2.038}, {"member": "Bi(SH)3 (X = SH, sulfanyl)", "PBE0-D3(BJ)": 2.518}, {"member": "Bi(SMe)3 (X = SMe, methanethiolato)", "PBE0-D3(BJ)": 2.52}]}]}